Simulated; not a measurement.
{"formula": "Li6RuH8", "space_group": "Fm-3m", "property": "refractive index and optical absorption", "method": {"name": "r²SCAN by independent particles, moved to HSE06's gap, without excitons, local fields, phonons or spin–orbit coupling", "program": "dft", "known_error": "In our tests on 54 crystals with direct gaps over 1.2 eV, it missed the refractive index measured below the gap by 3% on average, while Abbe numbers were about a quarter too high, and absorption near the edge was often only half the measured."}, "notes": ["If this gap lies between the filled and the empty d levels of Ru, excitations within that shell can absorb light far below it.", "The onsets share the error of HSE06's gap. In our tests on 13 compounds of Ru, Rh or Os without moments, to which it gave under 2.3 eV, HSE06's gap was always wider than the measured one, by 0.35 eV on average.", "The remaining notes are on the crystal's structure and ground state.", "The gap in r²SCAN is typically 20 to 30% too narrow, by our tests."], "caution": "Some of these results are doubtful; see the notes after them.", "values": {"refractive_index_at_long_wavelengths": 1.95, "electronic_permittivity": 3.82, "refractive_index_at_589_nm": 2.02, "abbe_number": null, "onset_of_direct_absorption_at_1_per_μm_eV": 3.22, "onset_above_band_gap_eV": 0.6, "onset_of_direct_absorption_at_10_per_μm_eV": 4.67, "direct_absorption_at_589_nm_per_μm": 0, "efficiency_of_an_ideal_solar_cell_0.5_μm_thick_by_direct_absorption_percent": 3.6}, "structure": {"cell": {"a": 7.953}, "sites": [["Li", "24d", 0, 0.25, 0.25], ["Ru", "4a", 0, 0, 0], ["H", "8c", 0.25, 0.25, 0.25], ["H", "24e", 0.2173, 0, 0]], "relaxed_in": "r²SCAN", "starting_structure": "a calculated one, made by putting other elements into a structure from the Materials Project or the Crystallography Open Database and relaxing it with the learned potential PET-OMat"}, "ground_state": {"method": "r²SCAN", "program": "dft", "energy_above_hull_meV_per_atom": 13, "magnetic_order": "none"}, "notes_on_the_results": {"notes": ["Every transition is moved up by 1.00 eV, which makes the least direct gap 2.61 eV, as in HSE06. That is also its band gap.", "The transition across r²SCAN's least direct gap, at X, is forbidden or nearly so: its Kane energy 2|p|²/m is under 0.01 eV. The first transition at that point whose mean Kane energy is 1 eV or more lies 0.83 eV higher.", "Direct absorption that is under 1 per μm, but can still matter in a thick piece, begins at the least direct gap of 2.61 eV.", "Up to 10 eV, the mean ε₂, smoothed by 0.1 eV, has peaks of 0.80 at 3.5 eV, 6.8 at 7.4 eV and 5.1 at 9.2 eV.", "The index rises by 0.0612 from 656 to 486 nm, for an Abbe number of 16.7, which doesn't count, since the crystal absorbs at or near those wavelengths.", "Sunlight (AM1.5G) offers 4.9 mA/cm² above the band gap of 2.61 eV, of which a film 500 nm thick on a mirror, with no reflection at its front, absorbs 1.7. With only the radiative loss of a perfect absorber with that gap, a film's efficiency would be 3.6%."]}, "run_times": {"this_property": ["HSE06 single point (15 atoms, 4×4×4 k-mesh): 7 s on 16 vCPUs (Intel Xeon).", "r²SCAN single point with independent-particle optics (15 atoms, 5×5×5 k-mesh, 60 bands, k·p interpolation between the k-points): 31 s on 4 vCPUs (Intel Xeon).", "r²SCAN single point with independent-particle optics (15 atoms, 5×5×5 k-mesh, 1 k-point for the optics, 25 empty bands): 6 s on 4 vCPUs (Intel Xeon).", "Together these used 4.3 vCPU-minutes."]}}